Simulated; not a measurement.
{"formula": "MgCuAs", "space_group": "P4/nmm", "property": "point defect", "of": {"defect": "As vacancy"}, "method": {"name": "r²SCAN supercell at one k-point, searched from several starting structures in PBEsol, corrected for its size, and set against HSE06's band edges", "program": "VASP 6.6.1, with our DFT code for the band edges and the permittivity, and pydefect 0.10.1 for the correction", "known_error": "Seven anion vacancies' levels were 0.6 eV from measured ones on average; formation energies were 0.5 eV off for Schottky and Frenkel pairs, nearly all in halides, and a like calculation of neutral oxygen vacancies was 0.8 eV off."}, "notes": ["Charges from +3 to +1 were calculated, in a supercell of 48 atoms whose images lie 10.1 Å apart. There, at one mean-value k-point, away from Γ, VASP relaxed five defect structures with PBEsol, and then, with r²SCAN, the best at each charge that the defect held. A relaxation stops, often at its first step in the second functional, once it is predicted to gain under 4 meV more in the first or 8 meV in the second, and that gain is counted. One that runs out of steps may have up to 50 meV left. The size correction (after Kumagai and Oba) uses a static permittivity of 22 to 26 by axis, from our DFT code's perturbation theory with r²SCAN. That functional gives this crystal a direct gap of only 0.12 eV, so the permittivity is a rough one, from a coarse k-mesh that avoids the points of high symmetry.", "Aligned by the mean electrostatic potential, HSE06's valence-band top lies 0.32 eV below r²SCAN's, and its conduction-band bottom 0.18 eV below r²SCAN's, whose gap is 0.10 eV with the supercell's settings. Unless it is said below, a deep level stays put while those edges move, so its depth changes by that edge's shift.", "The remaining notes are on the crystal's structure and ground state.", "A real form can lie above another if it is made at high pressure or temperature. DFT can also misrank two forms, as r²SCAN puts rutile above anatase, and hcp Co above bcc."], "caution": "Some of these results are doubtful; see the notes after them.", "values": {"host_band_gap_eV": 0.23, "stable_charges": [1, 0], "further_charges_may_be_stable": true, "transition_levels": [{"charges": "+1/0", "above_valence_band_eV": 0.22, "below_conduction_band_eV": 0.01, "kind": "shallow donor"}], "formation_energy_with_fermi_level_at_valence_band_top_eV": {"+1": 2.4, "0": 2.62}, "formation_energy_with_fermi_level_in_mid_gap_eV": 2.52, "growth_for_these_energies": {"favours_the_defect": "most", "chemical_potentials_from_elements_at_0_K_eV": {"As": -0.06}, "in_equilibrium_with": ["the phases into which the crystal would decompose, in its place", "solid Mg₃As₂ from the Materials Project", "solid MgAs₄ from the Materials Project"]}}, "structure": {"origin_choice": 2, "cell": {"a": 3.961, "c": 6.266}, "sites": [["Mg", "2c", 0.25, 0.25, 0.3209], ["Cu", "2a", 0.75, 0.25, 0], ["As", "2c", 0.25, 0.25, 0.7466]], "relaxed_in": "r²SCAN", "starting_structure": "a calculated one from the Materials Project"}, "ground_state": {"method": "r²SCAN", "program": "our DFT code", "energy_above_hull_meV_per_atom": 22, "magnetic_order": "none"}, "notes_on_the_results": {"notes": ["The level (+1/0) is shallow: no supercell had that charge, and a hydrogen-like model with a calculated band mass of 0.5 free-electron masses binds it by roughly 0.011 eV.", "At a charge of +1, its 4 nearest Cu (at first 2.54 Å away) move about 0.15 Å inwards, and its 5 nearest Mg (at first 2.67 to 2.83 Å away) move about 0.05 Å outwards.", "These energies put the crystal 22 meV per atom above its competing phases of other formulas, which is within the functional's error, so it is taken as level with them, which narrows the chemical potentials' range or fixes them.", "No run was made at a charge of 0, so a deeper state there isn't ruled out. No run was made at a negative charge, since the search stops where PBEsol shows no level of the defect's own for more electrons, so such a state isn't ruled out.", "The remaining notes are on the crystal's structure and ground state.", "Another structure of this formula, in space group Pnma, lies 7 meV per atom below the crystal.", "In r²SCAN, a gap as narrow as this crystal's is often half the real one, or less."]}, "run_times": {"this_property": ["Our DFT code, r²SCAN single point (6 atoms, 96 k-points): 6 s on 4 vCPUs (AMD EPYC).", "Our DFT code, HSE06 single point with band energies, 2 runs (6 atoms, 245 k-points, bands at 5 k-points): 74 s to 1.7 min each on 16 vCPUs (AMD EPYC).", "Our DFT code, r²SCAN single point with band energies (6 atoms, 216 k-points, bands at 4 k-points): 7 s on 4 vCPUs (AMD EPYC).", "Our DFT code, r²SCAN DFPT permittivity and Born charges with their ground state (6 atoms, 108 k-points): 3.4 min on 4 vCPUs (AMD EPYC).", "Our DFT code, r²SCAN DFPT Γ-point phonons with their ground state (6 atoms, 108 k-points): 4.2 min on 4 vCPUs (AMD EPYC).", "pydefect, finite-size charge corrections, 6 runs: 2 to 3 s each on 4 vCPUs (AMD EPYC), summing to 13 s.", "Its runs, timed or not, include those on the perfect crystal, and any on an element, but not those behind its hull of competing phases."]}}